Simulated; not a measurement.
{"formula": "Rb3TlO3", "space_group": "P2_1/c", "property": "Seebeck coefficient against doping and temperature", "of": {"carriers": "electrons"}, "method": {"name": "Boltzmann equation at a constant relaxation time, on r²SCAN's bands with spin–orbit coupling", "program": "Our DFT code and BoltzTraP2 26.3.1", "known_error": "In our only tests with gaps over 1 eV in r²SCAN, on three oxides and TiCoSb, whose gaps reach 2.2 eV, it fell short of all 14 measured coefficients, typically by a third. Our checks add no k-points between the lines that a note describes, so a value can occasionally be off by several times what they show, above all where many bands cross near an edge, as in a supercell."}, "notes": ["Each mass is that of one parabolic band with as many electrons and the same conductivity or Seebeck coefficient.", "The values without an axis are for grains of all orientations side by side. In so low a symmetry the axes are the conductivity's principal ones, which are found anew at each doping and temperature.", "While one sign of carrier conducts, the coefficient depends on how the relaxation time changes with energy, and not on its length. The second set of values has scattering in proportion to the density of states, which in doped crystals missed measurements by more, nearly always falling short, and sometimes had the wrong sign.", "The highest power factor is sought among the dopings of 10¹⁷ to 10²¹ per cm³ that give the coefficient the carriers' own sign, and leave the Fermi level within 0.5 eV of the gap.", "Doping only moves the Fermi level in the static crystal's bands, which is crude at 10²¹ per cm³. Phonon drag and polarons are left out, and whether the crystal can be so doped or so heated isn't calculated.", "The remaining notes are on the crystal's structure and ground state.", "The gap in r²SCAN is typically 20 to 30% too narrow, by our tests."], "caution": "Some of these results are doubtful; see the notes after them.", "values": {"net_doping_per_cm3": [1e+18, 1e+19, 1e+20, 1e+21], "seebeck_coefficient_microvolt_per_K": {"300 K": [-399, -209, -67, null], "600 K": [-490, -295, -123, null], "900 K": [-545, -348, -165, null]}, "seebeck_coefficient_with_scattering_by_density_of_states_microvolt_per_K": {"300 K": [-352, -166, -39, null], "600 K": [-439, -245, -80, null], "900 K": [-490, -293, -114, null]}, "seebeck_coefficient_by_axis_microvolt_per_K": {"best conducting": {"300 K": [-399, -209, -67, null], "600 K": [-490, -295, -123, null], "900 K": [-545, -349, -166, null]}, "second": {"300 K": [-399, -209, -68, null], "600 K": [-491, -296, -123, null], "900 K": [-545, -348, -164, null]}, "third": {"300 K": [-399, -209, -67, null], "600 K": [-490, -295, -122, null], "900 K": [-544, -347, -164, null]}}, "conductivity_over_relaxation_time_1e18_per_ohm_m_s": {"300 K": [0.057, 0.56, 5.2, null], "600 K": [0.054, 0.53, 5.0, null], "900 K": [0.05, 0.5, 4.7, null]}, "conductivity_over_relaxation_time_by_axis_1e18_per_ohm_m_s": {"best conducting": {"300 K": [0.059, 0.59, 5.4, null], "600 K": [0.056, 0.55, 5.2, null], "900 K": [0.052, 0.52, 4.9, null]}, "second": {"300 K": [0.057, 0.57, 5.2, null], "600 K": [0.054, 0.54, 5.1, null], "900 K": [0.051, 0.51, 4.8, null]}, "third": {"300 K": [0.054, 0.53, 4.9, null], "600 K": [0.051, 0.5, 4.7, null], "900 K": [0.047, 0.47, 4.5, null]}}, "fermi_level_above_the_conduction_band_bottom_eV": {"300 K": [-0.05, 0.01, 0.15, null], "600 K": [-0.17, -0.04, 0.14, null], "900 K": [-0.3, -0.12, 0.11, null]}, "conductivity_mass_in_electron_masses": {"300 K": [0.5, 0.5, 0.55, null], "600 K": [0.53, 0.53, 0.57, null], "900 K": [0.56, 0.56, 0.6, null]}, "seebeck_mass_in_electron_masses": {"300 K": [0.48, 0.48, 0.5, null], "600 K": [0.49, 0.49, 0.5, null], "900 K": [0.5, 0.5, 0.5, null]}, "highest_power_factor_over_relaxation_time_1e10_W_per_m_K2_s": {"300 K": 2.8, "600 K": 7.6, "900 K": 13}, "doping_at_that_power_factor_per_cm3": {"300 K": 3e+19, "600 K": 8e+19, "900 K": 1e+20}, "seebeck_coefficient_at_that_power_factor_microvolt_per_K": {"300 K": -134, "600 K": -138, "900 K": -146}, "gap_of_these_bands_eV": 1.95}, "structure": {"cell": {"a": 7.831, "b": 7.143, "c": 11.49, "beta": 93.61}, "sites": [["Rb", "4e", 0.0574, 0.1306, 0.1552], ["Rb", "4e", 0.3594, 0.1826, 0.9252], ["Rb", "4e", 0.3685, 0.7009, 0.8095], ["Tl", "4e", 0.1658, 0.5937, 0.0698], ["O", "4e", 0.1083, 0.0374, 0.3947], ["O", "4e", 0.2591, 0.6336, 0.5373], ["O", "4e", 0.3089, 0.0682, 0.6956]], "relaxed_in": "r²SCAN", "starting_structure": "a calculated one from the Materials Project"}, "ground_state": {"method": "r²SCAN", "program": "our DFT code", "energy_above_hull_meV_per_atom": 0, "magnetic_order": "none"}, "notes_on_the_results": {"notes": ["The bands have a gap of 1.95 eV, against a gap of 1.95 eV without spin–orbit coupling.", "Within 0.3 eV of their bottom, the conduction bands have minima at Γ (one valley).", "The sums count the calculated bands' states within 1.2 eV of the band edges, with BoltzTraP2's limit on the Fermi function's argument (fd._FD_XMAX) set to 60. For the second set, our script finds the mean squared velocity at each energy in bins of 0.005 meV, on up to eight randomly shifted k-meshes.", "BoltzTraP2 interpolated the bands from 277 k-points that symmetry leaves distinct, and misses further points near the edges by about 1 meV. The crystal's lattice planes lie up to 11.5 Å apart, so each k-point near a band edge was put on a line of 12 across the zone, at right angles to those planes. As a check, the sums were repeated with lines of half as many, and with a Fourier series that is smoother from one line to the next, each time with other random shifts. That changes the given tables of Seebeck coefficients and conductivities by 4% or less, with a coefficient's size taken as at least 86 μV/K and at most 500.", "A null Seebeck coefficient at one doping is where the Fermi level would lie over 0.5 eV beyond the gap, which wasn't calculated.", "The remaining notes are on the crystal's structure and ground state.", "An estimate puts this formula's other structure higher. It rests on a stored DFT result in ABINIT's r²SCAN, shifted by a fit to the scale of our DFT code's r²SCAN. Only the shift depends on a structure that a learned potential relaxed."]}, "run_times": {"this_property": ["Our DFT code, r²SCAN+SOC single point with band energies, 3 runs (28 atoms, 18 k-points): from 47 s (bands at 25 k-points) to 2.1 min (bands at 67 k-points) on 16 vCPUs (Intel Xeon), summing to 4.0 min.", "Our DFT code, r²SCAN+SOC single point with band energies, 2 runs (28 atoms, 18 k-points, bands at 99 k-points): 3.7 to 3.8 min each on 16 vCPUs (Intel Xeon).", "BoltzTraP2, band interpolation and Boltzmann transport, 3 runs (28 atoms, 28 bands): from 15 s to 19 s (both of those: 277 irreducible k-points) on 4 vCPUs (AMD EPYC), summing to 51 s.", "BoltzTraP2, band interpolation and search for valleys (28 atoms, 28 bands, 85 irreducible k-points): 2 s on 4 vCPUs (Intel Xeon).", "Together these used 3.1 vCPU-hours."]}}